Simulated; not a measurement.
{"formula": "Pa", "space_group": "I4/mmm", "property": "electric field gradients and quadrupole couplings", "method": {"name": "r²SCAN", "program": "dft", "known_error": "In our tests on 74 crystals, 83 quadrupole couplings of various elements lay typically 10% from the measured ones, and within 25% four times in five, though small ones can be far off."}, "notes": ["The gradients are for atoms at rest. Vzz is the tensor's principal value of largest size, in 10²¹ V/m², and η its asymmetry.", "Nothing at Pa counts as a value, since the f shell may be partly filled, and this calculation can't be relied on for which of its orbitals are filled.", "Spin–orbit coupling is left out, which can move the gradients at and beside Pa. In our tests it moved some heavy elements' by next to nothing, and Bi's in Bi₂Se₃ by over half.", "The remaining notes are on the crystal's structure and ground state.", "DFT can miss strong correlation in the 5f bands of protactinium, so the real states at the Fermi level may be quite different."], "structure": {"cell": {"a": 3.927, "c": 3.175}, "sites": [["Pa", "2a", 0, 0, 0]], "relaxed_in": "r²SCAN", "starting_structure": "a measured one from the Crystallography Open Database"}, "values": {"sites": null}, "ground_state": {"method": "r²SCAN", "program": "dft", "energy_above_hull_meV_per_atom": 0, "magnetic_order": "none"}, "notes_on_the_results": {"notes": ["At Pa, Vzz = +27.0 along c (towards a neighbouring Pa) and η = 0."]}, "run_times": {"this_property": ["r²SCAN single point with electric field gradients, 2 runs (1 atom, 800 eV cutoff): 41 s (15,435 k-points) and 97 s (35×35×35 k-mesh) on 4 vCPUs (AMD EPYC)."]}}